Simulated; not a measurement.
{"formula": "Bi12SiO20", "space_group": "I23", "property": "Pockels effect", "method": {"name": "r²SCAN perturbation theory for χ⁽²⁾, the Raman tensors, the Born charges and the vibrations at Γ, in a clamped cell at 0 K and at low optical frequency", "program": "The DFT code, with our own scripts for combining those by Veithen, Gonze and Ghosez's formula", "known_error": "In our tests on ten bulk crystals with gaps over 1.5 eV in r²SCAN, a main entry was typically 16% from the measured one and 0.6 to 1.3 times it, but three or four times off against films of AlN and GaN, and other entries were rougher."}, "notes": ["r is in Voigt's notation, with x, y and z along a, b and c. Symmetry gives the entries that aren't listed, and all change sign in the inverted crystal.", "Each largest value is over all polarisations of the light and directions of the field. The field's sense, which isn't given, is the one that makes r positive, and its parts' signs follow that.", "A field E changes the refractive index n by −n³rE/2.", "A direction in square brackets is a lattice vector's.", "The tests that give the known error had no compound of Bi.", "The values leave out spin–orbit coupling.", "The remaining notes are on the crystal's structure and ground state.", "With spin–orbit coupling a gap in r²SCAN is usually too narrow, so it needn't be nearer the real one than the gap without."], "caution": "The crystal's structure or ground state is in some doubt; see the notes after the results.", "values": {"largest_r_pm_per_V": 3.89, "largest_n3r_pm_per_V": 52.2, "largest_n3r_over_the_permittivity_along_the_field_pm_per_V": 1.25, "of_the_largest_r": {"light_polarised": "along [111]", "field": "along [111]", "electrons_part_pm_per_V": 0.7, "ions_part_pm_per_V": 3.19, "clamped_permittivity_along_the_field": 41.7, "vibrations_that_give_most": [{"frequency_cm-1": 97, "part_pm_per_V": 1.83, "kinetic_energy": "81% on Bi and 17% on O"}, {"frequency_cm-1": 42, "part_pm_per_V": -1.09, "kinetic_energy": "92% on Bi"}, {"frequency_cm-1": 56, "part_pm_per_V": 0.88, "kinetic_energy": "94% on Bi"}]}, "r_pm_per_V": {"r41": 3.37}, "electrons_parts_pm_per_V": {"r41": 0.61}, "ions_parts_pm_per_V": {"r41": 2.76}, "refractive_index": 2.376}, "measured": ["Measured: refractive index 2.54.", "Measured: refractive index 2.54 (single crystal, at 633 nm)."], "structure": {"cell": {"a": 10.147}, "sites": [["Bi", "24f", 0.0162, 0.1759, 0.3178], ["Si", "2a", 0, 0, 0], ["O", "8c", 0.1972, 0.1972, 0.1972], ["O", "8c", 0.4061, 0.4061, 0.4061], ["O", "24f", 0.0136, 0.3667, 0.7503]], "relaxed_in": "r²SCAN", "starting_structure": "a measured one from the Crystallography Open Database"}, "ground_state": {"method": "r²SCAN", "program": "dft", "energy_above_hull_meV_per_atom": 0, "magnetic_order": "none"}, "notes_on_the_results": {"notes": ["The electrons' response keeps r²SCAN's own gap, which is about 2.9 eV on its k-mesh, though a mesh can miss the band edges. The cell is clamped, as above its acoustic resonances, so the part that a piezoelectric strain adds is left out.", "The product n³r is largest for about the same light and field as r.", "The ratio of n³r to the clamped permittivity along the field is largest for about the same light and field as r.", "The remaining notes are on the crystal's structure and ground state.", "The ground state's band edges weren't searched for again with spin–orbit coupling, so its gap with that may be too wide.", "Without spin–orbit coupling, a wide gap in r²SCAN of an oxide of Bi is typically within about 10% of the measured edge of absorption."]}, "run_times": {"this_property": ["r²SCAN DFPT Raman tensors and χ⁽²⁾ with their ground state (33 atoms, 2×2×2 k-mesh, 4×4×4 k-mesh for the field's response in a reduced basis): 22 min on 16 vCPUs (AMD EPYC).", "r²SCAN DFPT Γ-point phonons, permittivity and Born charges with their ground state (33 atoms, 3×3×3 k-mesh, 4×4×4 k-mesh for the field's response in a reduced basis): 28 min on 16 vCPUs (AMD EPYC).", "Together these used 13 vCPU-hours."]}}